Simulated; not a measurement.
{"formula": "NiSeO2", "space_group": "C2", "property": "band gap", "method": {"name": "HSE06, without phonons or spin–orbit coupling", "program": "dft", "known_error": "In our tests on 44 magnetic insulators of 3d metals, HSE06 missed the measured gap, mostly an edge of absorption, by 0.7 eV on average, and was usually too wide."}, "notes": ["Whether the gap is direct is judged in the zone of the magnetic cell, which is twice as large as the crystal's primitive cell and folds its bands.", "The remaining notes are on the crystal's structure and ground state.", "r²SCAN+U+rVV10 can choose the wrong magnetic order, or give one to a crystal that really has none."], "structure": {"cell": {"a": 11.923, "b": 4.365, "c": 4.9, "beta": 113.22}, "sites": [["Ni", "2a", 0, 0, 0], ["Ni", "2b", 0, 0.3755, 0.5], ["Se", "4c", 0.1518, 0.7271, 0.6578], ["O", "4c", 0.1, 0.0694, 0.7664], ["O", "4c", 0.1431, 0.8248, 0.3095]], "relaxed_in": "r²SCAN+U+rVV10 (U = 2.4 eV on Ni)", "starting_structure": "a calculated one from the Alexandria database"}, "values": {"band_gap_eV": 2.04, "gap_type": "indirect", "least_direct_gap_eV": 2.42, "sizes_of_the_largest_moments_within_atomic_spheres_μB": {"Ni": 1.62}}, "ground_state": {"method": "r²SCAN+U+rVV10", "program": "dft", "energy_above_hull_meV_per_atom": 392, "band_gap_eV": 1.17, "magnetic_order": "antiferromagnetic"}, "run_times": {"this_property": ["HSE06 single point with band energies (16 atoms, 36 k-points, bands at 5 k-points, spin-polarised): 70 s on 16 vCPUs (Intel Xeon)."]}}